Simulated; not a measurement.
{"formula": "VO2", "space_group": "P4_2/mnm", "property": "magnetic ordering temperature, exchange couplings and magnons", "method": {"name": "r²SCAN+U (U = 1 eV on V) fit to collinear orders' energies, with a classical Monte Carlo", "program": "The DFT code and UppASD 6.0.2", "known_error": "On oxides and fluorides with a U it was mostly too low, and came within a quarter of the measured ordering temperature for 7 of 9 in our first test but only 1 of 11 in a second, where it gave 0.1 to 2 times the measured one, and it was far too high for a ferromagnetic iodide."}, "notes": ["The couplings are from the energies of collinear orders, with the relaxed crystal held. 26 runs were made, in cells of up to 24 atoms. The k-meshes have 75 to 300 points.", "The magnons are from linear spin-wave theory without anisotropy.", "The Curie–Weiss temperature is much rougher than an ordering temperature, and can have the wrong sign where couplings compete.", "A coupling's neighbours are the number of such pairs that an atom of its first site has, on average.", "With the same couplings, quantum spins S would have mean-field and Curie–Weiss temperatures (S + 1)/S times as large as these classical ones.", "With a U the couplings and magnons may still be too strong. Classical spins order too low, which can hide that in the temperature.", "The remaining notes are on the crystal's structure and ground state.", "A measured crystal that otherwise matches it is reported with a distortion to a lower symmetry, which the calculated one lacks.", "r²SCAN+U can choose the wrong magnetic order, or give one to a crystal that really has none.", "A U can give moments to a compound with one d electron that really has none, as it does the metal SrVO₃, and VO₂, whose ions really pair."], "values": {"curie_temperature_K": 74, "mean_field_temperature_K": 97, "curie_weiss_temperature_K": 97, "model_keeps_the_order": true, "magnon_bandwidth_meV": 100, "spin_wave_stiffness_meV_Å2": 85, "exchange_stiffness_pJ_per_m": 1.2, "mean_spins_with_what_they_induce_μB": {"V": 1.0}, "chief_couplings": [{"pair": "V–V", "distance_Å": 2.99, "neighbours": 2, "J_meV": 1.13}, {"pair": "V–V", "distance_Å": 3.48, "neighbours": 8, "J_meV": 2.93}, {"pair": "V–V", "distance_Å": 4.44, "neighbours": 4, "J_meV": 0.15}, {"pair": "V–V", "distance_Å": 5.35, "neighbours": 8, "J_meV": 0.05}, {"pair": "V–V", "distance_Å": 5.48, "neighbours": 8, "J_meV": 0.16}, {"pair": "V–V", "distance_Å": 5.98, "neighbours": 2, "J_meV": -0.36}, {"pair": "V–V", "distance_Å": 6.28, "neighbours": 2, "J_meV": -1.07}, {"pair": "V–V", "distance_Å": 6.96, "neighbours": 4, "J_meV": -0.09}, {"pair": "V–V", "distance_Å": 7.18, "neighbours": 16, "J_meV": 0.01}, {"pair": "V–V", "distance_Å": 7.45, "neighbours": 8, "J_meV": 0.02}]}, "measured": ["Measurements find no magnetic order, down to 10 K, by magnetic susceptibility, on a polycrystal, for the crystal whose published structure has space group P2_1/c (Zhang et al., Scientific Reports, 2018).", "Measured: Curie-Weiss temperature -629 K (fit above the metal-insulator transition).", "Measured: Curie-Weiss temperature -720 K (rutile, magnetic susceptibility)."], "structure": {"cell": {"a": 4.44, "c": 2.991}, "sites": [["V", "2a", 0, 0, 0], ["O", "4f", 0.2982, 0.2982, 0]], "relaxed_in": "r²SCAN+U (U = 1 eV on V)", "starting_structure": "a calculated one from the Materials Project"}, "ground_state": {"method": "r²SCAN+U", "program": "dft", "energy_above_hull_meV_per_atom": 0, "magnetic_order": "ferromagnetic"}, "notes_on_the_results": {"notes": ["They are fitted to E = −Σ J e·e over pairs of unit vectors, so a positive J favours parallel spins. There are 12 couplings, out to 7.4 Å, which take in those of longer bonds. Of the couplings, 2 are too small to tell from none, and taken as none. The fit misses the energies by 0.04 meV per spin, where those energies span 25 meV per spin.", "All of one atom's couplings add up to: V +25.0 meV.", "In the model this order is stable against every small turn, so no spiral, canting or other order lies lower."]}, "run_times": {"this_property": ["r²SCAN+U single point, 21 runs (spin-polarised): from 6 s (6 atoms, 300 k-points) to 2.0 min (24 atoms, 80 k-points) on 4 vCPUs, summing to 14 min.", "r²SCAN+U single point, 5 runs (24 atoms, spin-polarised): from 25 s (105 k-points) to 34 s (96 k-points) on 16 vCPUs, summing to 2.4 min.", "UppASD, classical Heisenberg Monte Carlo temperature scan with the model's ground state and spin waves (2 spins and 62 couplings per cell, supercells of some thousands of spins): 30 s on 16 vCPUs (AMD EPYC).", "Together these used 1.7 vCPU-hours."]}}